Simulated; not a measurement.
{"material": "amorphous Hf₇₁Ti₂₉ oxide", "family": "amorphous high-κ oxides", "design": {"base": "Hf", "second": "Ti", "second_percent": 29, "third": null, "third_percent": 0, "fourth": null, "fourth_percent": 0, "nitrogen": 0}, "nominal_atomic_percent": {"Hf": 23.67, "O": 66.67, "Ti": 9.67}, "method": "One cell of this glass, which learned potentials quenched from the melt and DFT then relaxed. One cell's values scatter about the glass's. Springs kept the hot anions from pairing. So fast a quench leaves more disorder than a real glass has, and the composition may really crystallise or unmix. VASP then calculated the cells in r²SCAN+rVV10 at one k-point, without spin. A cell counts as relaxed if no force is over 0.15 eV/Å. A learned potential proposes how the ions follow a strain or a field, and directions in which it slides are pinned. That can leave one cell's modulus a fifth too high. The moduli are Voigt's averages, an upper bound. Neighbours are counted within 1.32 times the cation's usual distance to its three nearest anions, and their means are over the cations. The mean bond length averages each kind of bond's median. The formation energy is from the elements' crystals and molecules, whose runs had their own cutoff and k-meshes, with no correction. The electrons' responses are plain r²SCAN's. The spectrum is of independent electrons on a finer mesh, with the empty bands raised by HSE06's shift. Tauc's line is fitted where α is 30,000 to 200,000 per cm, and no gap is given where it ends well below the cells' lowest transitions. The index is at 633 nm, from ε∞ in a finite field, with that spectrum's dispersion.", "check_against_measurements": {"summary": "Against measurements on dense films and bulk glasses of oxides and oxynitrides, this method's mean error, and its root-mean-square error in a change, were: density 1% low and 5% (45 cases); Young's modulus 18% low and 21% (29 cases); index 1% high and 3% (34 cases); dielectric constant κ 3% low and 37% (76 cases); Tauc gap 13% low and 23% (31 cases, and 1 with no value). Over amorphous materials of all sorts, they were 1% high and 2% for 50 bond lengths, and 1% high and 13% for 53 coordination numbers. No formation energy or thermal conductivity was compared.", "properties": {"density": {"bar": "met", "least_change_taken_as_resolved": "12%"}, "Young's modulus": {"bar": "missed, with an error in a change of 21% (23% among films), against a bar of 11% and 64% for predicting no change", "least_change_taken_as_resolved": "26%"}, "refractive index": {"bar": "missed, with an error in a change of 4.1% among films, against a bar of 3.5% and 19% for predicting no change", "least_change_taken_as_resolved": "7%"}, "dielectric constant κ": {"bar": "missed, with an error in a change of 37% (45% among films), against a bar of 15% and 90% for predicting no change", "least_change_taken_as_resolved": "57%"}, "Tauc gap": {"bar": "missed, with an error in a change of 23%, against a bar of 9% and 39% for predicting no change", "least_change_taken_as_resolved": "26%"}, "mean bond length": {"bar": "missed, with an error in a change of 2.7% among films, against a bar of 2% and 22% for predicting no change", "least_change_taken_as_resolved": "4%"}, "mean coordination number": {"bar": "missed, with an error in a change of 13% (15% among films), against a bar of 10% and 69% for predicting no change", "least_change_taken_as_resolved": "17%"}}}, "atoms_in_the_cell": {"Hf": 24, "O": 66, "Ti": 9}, "density_g_per_cm3": 7.974, "youngs_modulus_gpa": 129.249, "mean_coordination": 6.212, "mean_bond_length_angstrom": 2.058, "formation_energy_ev_per_atom": -3.61, "static_dielectric_constant": 19.974, "refractive_index": 2.152, "tauc_gap_ev": 4.375, "bulk_modulus_gpa": 120.465, "shear_modulus_gpa": 48.914, "electronic_dielectric_constant": 4.462, "hse06_gap_between_levels_at_gamma_ev": 4.049, "failures": [], "structure_from_the_learned_potential": {"cubic_cell_side_angstrom": 10.676, "positions_angstrom": {"Hf": [[4.485, 4.279, 9.04], [4.531, 10.044, 8.582], [0.619, 9.75, 3.234], [6.358, 9.583, 5.836], [9.364, 8.797, 7.08], [7.281, 2.525, 9.839], [4.203, 1.666, 0.457], [6.911, 4.003, 4.113], [0.974, 7.04, 5.211], [4.888, 7.366, 10.541], [9.558, 5.01, 9.891], [5.314, 2.323, 6.49], [9.139, 6.334, 2.817], [3.635, 7.084, 7.044], [1.511, 10.424, 6.401], [2.617, 6.996, 2.212], [9.442, 4.669, 6.44], [1.99, 3.937, 1.003], [1.747, 6.684, 9.628], [10.104, 8.218, 0.107], [8.666, 1.34, 4.864], [1.87, 3.717, 6.787], [7.472, 10.163, 10.092], [10.174, 1.803, 8.194]], "O": [[8.247, 0.887, 8.891], [5.729, 5.662, 9.926], [9.927, 6.881, 6.328], [9.193, 2.588, 6.532], [7.006, 2.415, 5.489], [4.072, 8.276, 1.544], [7.642, 2.309, 3.174], [6.145, 6.79, 1.387], [8.374, 5.402, 8.17], [0.35, 6.1, 3.451], [6.108, 3.219, 8.273], [2.412, 3.254, 4.513], [1.211, 7.325, 0.854], [4.286, 1.374, 5.004], [7.394, 7.988, 6.762], [5.24, 5.839, 7.464], [2.811, 10.561, 7.842], [9.913, 8.283, 2.538], [2.686, 5.468, 8.176], [7.416, 5.299, 5.78], [0.916, 10.072, 1.28], [3.133, 3.104, 10.12], [5.619, 0.806, 9.717], [1.914, 8.186, 3.644], [8.33, 10.273, 6.119], [7.125, 10.637, 4.034], [0.873, 4.852, 10.321], [7.616, 7.755, 3.437], [3.719, 3.2, 7.405], [9.248, 3.019, 9.54], [0.644, 4.829, 5.583], [6.51, 9.618, 1.886], [7.36, 1.184, 0.781], [3.49, 7.86, 9.062], [10.443, 6.782, 9.201], [0.268, 3.718, 2.001], [7.589, 5.085, 2.515], [9.272, 6.411, 0.794], [9.48, 10.655, 3.386], [2.648, 2.136, 1.837], [2.904, 5.95, 5.457], [0.736, 1.249, 9.723], [1.903, 0.323, 4.312], [9.165, 4.521, 4.3], [8.823, 8.872, 9.093], [7.772, 4.306, 0.161], [0.994, 8.888, 9.558], [5.322, 4.201, 2.723], [4.436, 6.588, 3.448], [5.495, 3.286, 0.17], [2.614, 4.986, 2.627], [5.664, 0.365, 7.094], [5.236, 8.885, 4.339], [1.236, 1.827, 6.813], [3.284, 5.877, 0.266], [5.956, 8.834, 9.652], [0.114, 9.092, 5.266], [4.848, 1.263, 2.39], [5.09, 4.08, 5.2], [8.746, 9.558, 0.847], [10.533, 10.456, 7.49], [10.427, 2.223, 4.264], [4.865, 8.671, 6.994], [0.173, 3.989, 7.905], [2.0, 8.197, 6.641], [3.399, 10.607, 10.426]], "Ti": [[3.079, 1.676, 3.757], [5.596, 8.077, 2.81], [1.553, 10.465, 10.269], [6.315, 4.914, 1.127], [6.597, 0.928, 2.47], [3.937, 4.932, 4.036], [6.998, 6.219, 7.241], [0.283, 3.831, 3.794], [8.295, 9.351, 2.709]]}}, "structure_relaxed_by_dft": {"cubic_cell_side_angstrom": 10.632, "positions_angstrom": {"Hf": [[4.469, 4.272, 8.996], [4.519, 9.989, 8.55], [0.599, 9.707, 3.227], [6.35, 9.53, 5.821], [9.36, 8.752, 7.07], [7.275, 2.532, 9.805], [4.194, 1.648, 0.442], [6.894, 3.993, 4.104], [0.99, 7.005, 5.178], [4.85, 7.342, 10.509], [9.528, 5.025, 9.847], [5.315, 2.298, 6.491], [9.104, 6.311, 2.813], [3.625, 7.056, 7.003], [1.51, 10.425, 6.365], [2.562, 6.907, 2.2], [9.411, 4.666, 6.399], [1.929, 3.854, 0.963], [1.726, 6.693, 9.565], [10.072, 8.232, 0.141], [8.639, 1.321, 4.871], [1.882, 3.751, 6.767], [7.441, 10.129, 10.053], [10.148, 1.815, 8.167]], "O": [[8.236, 0.908, 8.865], [5.721, 5.659, 9.865], [9.885, 6.839, 6.264], [9.174, 2.582, 6.503], [6.994, 2.417, 5.479], [4.012, 8.243, 1.554], [7.628, 2.297, 3.174], [6.106, 6.77, 1.389], [8.34, 5.374, 8.133], [0.392, 6.068, 3.39], [6.11, 3.217, 8.243], [2.464, 3.229, 4.482], [1.198, 7.312, 0.831], [4.302, 1.332, 4.992], [7.396, 7.949, 6.758], [5.204, 5.784, 7.42], [2.823, 10.537, 7.788], [9.863, 8.247, 2.564], [2.673, 5.444, 8.135], [7.386, 5.288, 5.756], [0.794, 9.982, 1.228], [3.124, 3.076, 10.059], [5.598, 0.815, 9.675], [1.901, 8.151, 3.619], [8.318, 10.222, 6.107], [7.071, 10.598, 4.052], [0.875, 4.861, 10.26], [7.562, 7.706, 3.451], [3.718, 3.178, 7.38], [9.24, 3.027, 9.521], [0.644, 4.792, 5.52], [6.438, 9.584, 1.92], [7.323, 1.185, 0.788], [3.484, 7.838, 9.007], [10.383, 6.793, 9.136], [0.198, 3.677, 1.954], [7.548, 5.079, 2.506], [9.243, 6.413, 0.797], [9.421, 10.607, 3.394], [2.606, 2.07, 1.803], [2.882, 5.903, 5.433], [0.782, 1.294, 9.691], [1.903, 0.318, 4.274], [9.128, 4.511, 4.268], [8.8, 8.871, 9.078], [7.75, 4.325, 0.149], [1.0, 8.866, 9.48], [5.291, 4.168, 2.718], [4.373, 6.523, 3.417], [5.472, 3.287, 0.172], [2.569, 4.887, 2.575], [5.677, 0.352, 7.082], [5.184, 8.829, 4.35], [1.247, 1.847, 6.776], [3.276, 5.877, 0.255], [5.936, 8.802, 9.624], [0.123, 9.071, 5.251], [4.818, 1.274, 2.38], [5.074, 4.06, 5.194], [8.658, 9.5, 0.884], [10.497, 10.438, 7.471], [10.405, 2.201, 4.246], [4.873, 8.615, 6.972], [0.176, 4.018, 7.866], [1.974, 8.149, 6.637], [3.388, 10.534, 10.388]], "Ti": [[3.11, 1.639, 3.729], [5.503, 8.031, 2.811], [1.544, 10.426, 10.227], [6.291, 4.903, 1.104], [6.575, 0.934, 2.476], [3.919, 4.838, 3.998], [6.959, 6.19, 7.233], [0.289, 3.8, 3.748], [8.214, 9.304, 2.738]]}}, "run_times": ["melt and quench on the learned potential PET-MAD-S 1.6 (with VASP's single points, to correct its pressure), 6 runs (99 to 102 atoms): 4,263 to 7,951 s each on 4 vCPUs (AMD EPYC, Intel Xeon).", "r²SCAN+rVV10 relaxation in VASP, 6 runs (99 to 102 atoms): 365 to 3,371 s each on 16 vCPUs (AMD EPYC, Intel Xeon).", "r²SCAN response to a field in VASP, 4 runs (99 to 102 atoms): 897 to 2,485 s each on 16 vCPUs (AMD EPYC, Intel Xeon).", "r²SCAN+rVV10 force constants in VASP, 4 runs (99 to 102 atoms): 770 to 1,107 s each on 16 vCPUs (AMD EPYC).", "r²SCAN+rVV10 elastic constants in VASP, 6 runs (99 to 102 atoms): 1,249 to 4,727 s each on 16 vCPUs (AMD EPYC, Intel Xeon).", "HSE06 levels in VASP, 4 runs (99 to 102 atoms): 245 to 308 s each on 16 vCPUs (AMD EPYC).", "r²SCAN optical spectrum in VASP, 4 runs (99 to 102 atoms): 593 to 1,023 s each on 16 vCPUs (AMD EPYC, Intel Xeon)."]}